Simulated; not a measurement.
{"formula": "Cu10Te4S13", "space_group": "Cm", "property": "point defect", "of": {"defect": "Cl on S's site", "site": ["S", "4b", 0.3693, 0.3747, 0.5203]}, "method": {"name": "r²SCAN supercell at one k-point, searched from several starting structures in PBEsol, corrected for its size, and set against HSE06's band edges", "program": "VASP 6.6.1, with our DFT code for the band edges and the permittivity, and pydefect 0.10.1 for the correction"}, "notes": ["Cl₂ is taken as no richer than at 1000 K and 1 bar, and all else is at 0 K.", "The remaining notes are on the crystal's structure and ground state.", "r²SCAN puts Cu's and Ag's filled d levels too high, so such a compound's gap is typically 0.6 to 1.1 eV too narrow, and can close."], "caution": "Some of these results are doubtful; see the notes after them.", "structure": {"cell": {"a": 10.142, "b": 14.619, "c": 8.914, "beta": 124.49}, "sites": [["Cu", "2a", 0, 0, 0], ["Cu", "2a", 0.4311, 0, 0.9897], ["Cu", "4b", 0.0952, 0.3742, 0.7456], ["Cu", "4b", 0.2147, 0.2545, 0.4976], ["Cu", "4b", 0.3305, 0.1098, 0.2265], ["Cu", "4b", 0.3356, 0.3747, 0.2451], ["Te", "2a", 0.2112, 0, 0.5283], ["Te", "2a", 0.6991, 0, 0.4696], ["Te", "4b", 0.4698, 0.2646, 0.9831], ["S", "2a", 0.2286, 0, 0.02], ["S", "2a", 0.7419, 0, 0.7711], ["S", "2a", 0.9631, 0, 0.2229], ["S", "4b", 0.0781, 0.3867, 0.9921], ["S", "4b", 0.1995, 0.2363, 0.7438], ["S", "4b", 0.3419, 0.1263, 0.4807], ["S", "4b", 0.3693, 0.3747, 0.5203], ["S", "4b", 0.453, 0.2401, 0.2453]], "relaxed_in": "r²SCAN", "starting_structure": "a calculated one from the Open Quantum Materials Database"}, "values": {"host_band_gap_eV": 1.25, "stable_charges": [0, -1], "further_charges_may_be_stable": true, "transition_levels": [{"charges": "0/-1", "above_valence_band_eV": 0.98, "below_conduction_band_eV": 0.27}], "formation_energy_with_fermi_level_at_valence_band_top_eV": {"+1": 1.47, "0": 0.79, "-1": 1.77}, "formation_energy_with_fermi_level_in_mid_gap_eV": 0.79, "growth_for_these_energies": {"favours_the_defect": "most", "chemical_potentials_from_elements_at_0_K_eV": {"Cl": -1.2, "S": 0.0}, "in_equilibrium_with": ["the phases into which the crystal would decompose, in its place", "Cl₂ gas at 1000 K and 1 bar", "elemental S"]}, "unpaired_electrons": {"0": 1, "-1": 0}, "capture_of_a_carrier": {"charge_before": -1, "captures": "hole", "zero_phonon_line_eV": 0.98, "relaxation_energy_eV": 0.1, "mean_phonon_energy_meV": 22, "huang_rhys_factor": 4.3, "classical_barrier_to_nonradiative_capture_eV": 2.05, "emission_peak_if_radiative_eV": 0.88, "emission_width_at_300_K_eV": 0.17}}, "ground_state": {"method": "r²SCAN", "program": "our DFT code", "energy_above_hull_meV_per_atom": 19, "magnetic_order": "none"}, "notes_on_the_results": {"notes": ["Charges from +1 to −1 were calculated, in a supercell of 54 atoms whose images lie 10.1 Å apart. There, at one mean-value k-point, away from Γ, VASP relaxed 13 defect structures with PBEsol, and then, with r²SCAN, the best at each charge that the defect held. A relaxation stops, often at its first step in the second functional, once it is predicted to gain under 4 meV more in the first or 8 meV in the second, and that gain is counted. One that runs out of steps may have up to 50 meV left. The size correction (after Kumagai and Oba) uses a static permittivity of 12.5 to 13.7 by axis. Of three sites it is on the one that is lowest at a charge of +1, by 0.11 and 0.39 eV in PBEsol. Its other charges were started only there, and on another site its levels may differ. Of the eight sites that S has, only three were calculated.", "Aligned by the mean electrostatic potential, HSE06's valence-band top lies 0.63 eV below r²SCAN's, and its conduction-band bottom 0.03 eV above r²SCAN's, whose gap is 0.58 eV with the supercell's settings. These values leave out spin–orbit coupling, which narrows the ground state's gap by 0.02 eV. Unless it is said below, a deep level stays put while those edges move, so its depth changes by that edge's shift.", "At a charge of 0, with one unpaired electron and 41% of the atoms' spin on one Te and one Cu, it has 2 Cu at 2.35 Å, where S had 2 Cu at 2.28 Å and 1 Te at 2.38 Å (of which 1 Te is now 3.10 Å away), and lies 0.3 Å off the site. At a charge of −1, it has 2 Cu at 2.34 Å, where S had 2 Cu at 2.28 Å and 1 Te at 2.38 Å (of which 1 Te is now 3.27 Å away), and lies 0.4 Å off the site.", "These energies put the crystal 19 meV per atom above its competing phases of other formulas, which is within the functional's error, so it is taken as level with them, which narrows the chemical potentials' range or fixes them.", "At a charge of −1 the defect can capture a hole from the valence-band top, which frees 0.98 eV. The atoms then move, by 2.0 amu^½ Å in mass-weighted distance, and give 0.10 eV to phonons, so the emission peaks at 0.88 eV. By the forces that set off that motion, the phonons' mean energy is 22 meV, and so the Huang–Rhys factor is 4.3. That makes the band 0.11 eV wide at half its height in the cold, and 0.17 eV at 300 K. The two states' parabolas cross 2.0 eV up, which is the classical barrier to capture without light. Any error in HSE06's gap passes into these energies. Stiff modes rule the phonons' mean energy, so the Huang–Rhys factor is a lower bound. In our tests in GaN, this method's emission peaks were 0.15 to 0.9 eV too low.", "The charge +1 would be stable if its energy weren't taken to move with the valence-band top from r²SCAN to HSE06. In our runs HSE06 gave about two thirds of such defects a positive charge, so any level near that band may be wrong, and +1 may be stable.", "At a charge of +1, where it isn't stable, the last carriers may be the band's own, which only so small a cell holds near the defect. Only the nearest neighbours are listed, so longer bonds may be left out."], "on_the_method": {"known_error": "Twenty donors' levels were 0.15 eV from measured ones on average, but the seven deeper than 0.1 eV were 0.4 off and the worst 1.4; formation energies were 0.5 eV off for Schottky and Frenkel pairs, nearly all in halides, and a like calculation of neutral oxygen vacancies was 0.8 eV off."}}, "run_times": {"this_property": ["Our DFT code, HSE06 single point with band energies (27 atoms, 3×3×3 k-mesh, bands at 5 k-points): 6.3 min on 32 vCPUs (AMD EPYC).", "Our DFT code, r²SCAN single point with band energies (27 atoms, 32 k-points, bands at 4 k-points): 13 s on 16 vCPUs (AMD EPYC).", "Our DFT code, r²SCAN DFPT Γ-point phonons, permittivity and Born charges with their ground state (27 atoms, 45 k-points, 135-point k-mesh for the density and further k-points of its own for the field's response): 14 min on 16 vCPUs (AMD EPYC).", "pydefect, finite-size charge corrections, 13 runs: 2 to 3 s each on 4 vCPUs (AMD EPYC), summing to 27 s.", "Its runs, timed or not, include those on the perfect crystal, and any on an element, but not those behind its hull of competing phases."]}}